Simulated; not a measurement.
{"formula": "Hg2GeSe4", "space_group": "I-4", "property": "Seebeck coefficient against doping and temperature", "of": {"carriers": "holes"}, "method": {"name": "Boltzmann equation at a constant relaxation time, on HSE06's bands with spin–orbit coupling, as our own script fitted them to its levels and r²SCAN's", "program": "The DFT code and BoltzTraP2 26.3.1", "known_error": "In our tests on 16 doped crystals with gaps under 1 eV in r²SCAN, it missed 66 measured coefficients by 20 μV/K in the median, and nine in ten by under 70."}, "notes": ["BoltzTraP2 interpolated the bands from 158 k-points that symmetry leaves distinct, and misses further points near the edges by about 3 meV.", "Each mass is that of one parabolic band with as many holes and the same conductivity or Seebeck coefficient.", "The values without an axis are for grains of all orientations side by side.", "While one sign of carrier conducts, the coefficient depends on how the relaxation time changes with energy, and not on its length. The second set of values has scattering in proportion to the density of states, which in doped crystals missed measurements by more, nearly always falling short, and sometimes had the wrong sign.", "Doping only moves the Fermi level in the static crystal's bands, which is crude at 10²¹ per cm³. Phonon drag and polarons are left out, and whether the crystal can be so doped or so heated isn't calculated.", "The remaining notes are on the crystal's structure and ground state.", "Without spin–orbit coupling, a narrow gap in r²SCAN+rVV10 of a compound of Sb, Te, Hg or Tl can be too wide as well as too narrow.", "With spin–orbit coupling a gap in r²SCAN+rVV10 is usually too narrow, so it needn't be nearer the real one than the gap without."], "caution": "Some of these results are doubtful; see the notes after them.", "values": {"net_doping_per_cm3": [1e+18, 1e+19, 1e+20, 1e+21], "seebeck_coefficient_microvolt_per_K": {"300 K": [451, 270, 131, 57], "600 K": [601, 406, 228, 107], "900 K": [683, 490, 300, 147]}, "seebeck_coefficient_with_scattering_by_density_of_states_microvolt_per_K": {"300 K": [319, 144, 61, 5], "600 K": [469, 277, 121, 22], "900 K": [478, 360, 180, 49]}, "seebeck_coefficient_by_axis_microvolt_per_K": {"a": {"300 K": [442, 262, 130, 59], "600 K": [599, 404, 228, 110], "900 K": [684, 491, 302, 150]}, "c": {"300 K": [474, 287, 134, 53], "600 K": [607, 410, 228, 100], "900 K": [681, 487, 296, 140]}}, "conductivity_over_relaxation_time_1e18_per_ohm_m_s": {"300 K": [0.046, 0.43, 3.7, 30], "600 K": [0.037, 0.36, 3.4, 28], "900 K": [0.031, 0.31, 3.0, 26]}, "conductivity_over_relaxation_time_by_axis_1e18_per_ohm_m_s": {"a": {"300 K": [0.05, 0.46, 3.8, 31], "600 K": [0.038, 0.37, 3.5, 29], "900 K": [0.032, 0.32, 3.1, 27]}, "c": {"300 K": [0.039, 0.38, 3.6, 29], "600 K": [0.034, 0.34, 3.3, 26], "900 K": [0.03, 0.29, 2.9, 24]}}, "undoped_seebeck_coefficient_microvolt_per_K": {"600 K": -696, "900 K": -462}, "undoped_seebeck_coefficient_with_scattering_by_density_of_states_microvolt_per_K": {"600 K": -959, "900 K": -635}, "undoped_seebeck_coefficient_by_axis_microvolt_per_K": {"a": {"600 K": -700, "900 K": -466}, "c": {"600 K": -684, "900 K": -453}}, "undoped_conductivity_over_relaxation_time_1e18_per_ohm_m_s": {"600 K": 4.9e-05, "900 K": 0.0041}, "undoped_conductivity_over_relaxation_time_by_axis_1e18_per_ohm_m_s": {"a": {"600 K": 5.1e-05, "900 K": 0.0043}, "c": {"600 K": 4.5e-05, "900 K": 0.0037}}, "undoped_carriers_of_each_sign_per_cm3": {"600 K": 200000000000000.0, "900 K": 1.9e+16}, "fermi_level_below_the_valence_band_top_eV": {"300 K": [-0.06, 0.0, 0.09, 0.28], "600 K": [-0.2, -0.08, 0.05, 0.26], "900 K": [-0.38, -0.2, -0.01, 0.22]}, "conductivity_mass_in_electron_masses": {"300 K": [0.61, 0.65, 0.76, 0.94], "600 K": [0.77, 0.78, 0.82, 1.0], "900 K": [0.9, 0.91, 0.93, 1.1]}, "seebeck_mass_in_electron_masses": {"300 K": [0.72, 0.8, 1.1, 1.9], "600 K": [1.2, 1.2, 1.3, 1.9], "900 K": [1.5, 1.5, 1.6, 2.0]}, "highest_power_factor_over_relaxation_time_1e10_W_per_m_K2_s": {"300 K": 9.7, "600 K": 32, "900 K": 55}, "doping_at_that_power_factor_per_cm3": {"300 K": 1e+21, "600 K": 1e+21, "900 K": 1e+21}, "seebeck_coefficient_at_that_power_factor_microvolt_per_K": {"300 K": 57, "600 K": 107, "900 K": 147}, "with_a_coefficient_of_at_least_100_microvolt_per_K": {"highest_power_factor_over_relaxation_time_1e10_W_per_m_K2_s": {"300 K": 6.9}, "doping_at_that_power_factor_per_cm3": {"300 K": 2e+20}, "seebeck_coefficient_at_that_power_factor_microvolt_per_K": {"300 K": 100}}, "gap_of_these_bands_eV": 1.14}, "structure": {"cell": {"a": 5.723, "c": 11.285}, "sites": [["Hg", "2a", 0, 0, 0], ["Hg", "2c", 0, 0.5, 0.25], ["Ge", "2b", 0, 0, 0.5], ["Se", "8g", 0.1909, 0.2611, 0.632]], "relaxed_in": "r²SCAN+rVV10", "starting_structure": "a measured one from the Crystallography Open Database"}, "ground_state": {"method": "r²SCAN+rVV10", "program": "dft", "energy_above_hull_meV_per_atom": 0, "magnetic_order": "none"}, "notes_on_the_results": {"notes": ["The bands are r²SCAN's, corrected by a fit to HSE06's own levels at 41 k-points. Near the edges the fit misses a point that is left out of it by about 4 meV, on average.", "The bands have a gap of 1.14 eV, against a gap of 0.69 eV in r²SCAN with spin–orbit coupling.", "Within 0.3 eV of their top, the valence bands have maxima at Γ (one valley), at Γ (one valley, 0.07 eV lower) and at the zone-boundary point k = (0.5, 0.5, 0.5) (2 valleys, in one spin–orbit branch, 0.28 eV lower). Here k is in the reciprocal axes of the conventional cell. Valleys with a barrier of under 15 meV between them count as one. Where the coupling parts the spins, a valley that is named for a point may lie beside it.", "The undoped values hang on the gap, and the coefficient above all on the assumption that electrons and holes have the same relaxation time. At 600 and 900 K they hold only for a perfect crystal, since a real one's defects can outnumber so few carriers. At 600 K the coefficient can be tens of μV/K off, since the sums count no state over 18 kT from the Fermi level. At 300 K the gap is too wide for the sums to give them.", "The highest power factor is sought among the dopings of 10¹⁷ to 10²¹ per cm³ that give the coefficient the carriers' own sign, and leave the Fermi level within 0.5 eV of the gap. At 300, 600 and 900 K it is still rising at one of those limits. At 300 K its coefficient is under 100 μV/K in size, so the carriers' own conduction of heat would leave a poor thermoelectric.", "The remaining notes are on the crystal's structure and ground state.", "An estimate puts this formula's other structure higher. It rests on a stored DFT result in the DFT code's r²SCAN, shifted by a fit to the scale of the DFT code's r²SCAN+rVV10. Only the shift depends on a structure that a learned potential relaxed."]}, "run_times": {"this_property": ["r²SCAN single point, 2 runs (7 atoms): 8 s (4×4×4 k-mesh) and 15 s (200 k-points) on 4 vCPUs (AMD EPYC).", "r²SCAN single point with band energies, 2 runs (7 atoms, 128 k-points): 15 s (bands at 3 k-points) and 27 s (bands at 97 k-points) on 4 vCPUs (AMD EPYC).", "r²SCAN+SOC single point with band energies, 7 runs (7 atoms, 5×5×5 k-mesh): from 9 s (bands at 21 k-points) to 95 s (bands at 89 k-points) on 16 vCPUs, summing to 3.6 min.", "Gaussian-process model of a hybrid's correction to the bands, 3 runs: 1 s each on 4 vCPUs (AMD EPYC), summing to 3 s.", "HSE06+SOC single point with band energies, 2 runs (7 atoms, 16 k-points, light settings): 1.9 min (bands at 20 k-points) and 3.0 min (bands at 16 k-points) on 16 vCPUs (Intel Xeon).", "BoltzTraP2, band interpolation and Boltzmann transport (7 atoms, 10 bands, 158 irreducible k-points): 8 s on 4 vCPUs (AMD EPYC).", "BoltzTraP2, band interpolation and search for valleys (7 atoms, 10 bands, 158 irreducible k-points): 7 s on 4 vCPUs (AMD EPYC).", "Together these used 2.4 vCPU-hours."]}}